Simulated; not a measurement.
{"formula": "NaUF5·H2O", "space_group": "P2_1/c", "property": "electric field gradients and quadrupole couplings", "method": {"name": "r²SCAN+U (U = 1 eV on uranium)", "program": "dft", "known_error": "In our tests on 74 crystals, none a known magnet or with a U, 83 quadrupole couplings lay typically 10% from the measured ones, but small ones can be far off, and in four salts with nearly degenerate d orbitals Fe's Mössbauer splittings were mostly 1.6 to 3 times too large."}, "notes": ["The gradients are for atoms at rest. Vzz is the tensor's principal value of largest size. A coupling is the size of eQVzz/h, for the isotope's tabulated quadrupole moment Q (Stone, IAEA, INDC(NDS)-0833, 2021). A site's number counts its element's sites in the structure's order.", "Spin–orbit coupling is left out, which can move the gradients at and beside U. In our tests it moved some heavy elements' by next to nothing, and Bi's in Bi₂Se₃ by over half.", "The gradients are those of the magnetic state, whose order, uneven filling of the orbitals or slight distortion can give a site a gradient or an asymmetry that the structure's symmetry forbids. Where it makes a site's atoms differ, the largest is given. An NQR line leaves out the hyperfine field of that order, which would split it.", "Our tests had no ²H. Where water or a CH₃, NH₃ or NH₄ group turns, a measured coupling is an average, and can be far smaller.", "The remaining notes are on the crystal's structure and ground state.", "The ground state's moments on uranium are the spins alone, without the orbital moments that spin–orbit coupling brings. The real moments on uranium, and their order, may be quite different, or they may vanish.", "In our tests on UO₂, CeO₂ and CeF₃, the gap in r²SCAN+U was about 1 to 3 eV too narrow (against the measured gaps in Chen and Kaltsoyannis, J. Phys. Chem. C 126, 11426, 2022; Lukens et al., Chemical Science, 2023; and Itoh et al., Journal of Luminescence, 2009).", "With spin–orbit coupling a gap in r²SCAN+U is usually too narrow, so it needn't be nearer the real one than the gap without.", "r²SCAN+U can choose the wrong magnetic order, or give one to a crystal that really has none."], "caution": "Some of these results are doubtful; see the notes after them.", "values": {"sites": {"Na": {"Vzz_1e21_V_per_m2": -0.77, "asymmetry": 0.46, "Vzz_axis": "at 45° to its shortest bond (to F)", "isotope": "23Na", "quadrupole_coupling_size_MHz": 1.95, "highest_NQR_line_MHz": 1.01}, "U": {"Vzz_1e21_V_per_m2": null}, "O": {"Vzz_1e21_V_per_m2": -14.6, "asymmetry": 0.8, "isotope": "17O", "quadrupole_coupling_size_MHz": 9.02, "highest_NQR_line_MHz": 2.46}, "H1": {"Vzz_1e21_V_per_m2": 3.91, "asymmetry": 0.12, "isotope": "2H", "quadrupole_coupling_size_MHz": 0.27, "highest_NQR_line_MHz": 0.211}, "H2": {"Vzz_1e21_V_per_m2": 4.12, "asymmetry": 0.11, "isotope": "2H", "quadrupole_coupling_size_MHz": 0.285, "highest_NQR_line_MHz": 0.222}, "F1": {"Vzz_1e21_V_per_m2": 3.12, "asymmetry": 0.74}, "F2": {"Vzz_1e21_V_per_m2": 3.77, "asymmetry": 0.7}, "F3": {"Vzz_1e21_V_per_m2": -4.32, "asymmetry": 0.57}, "F4": {"Vzz_1e21_V_per_m2": -4.32, "asymmetry": 0.99}, "F5": {"Vzz_1e21_V_per_m2": 6.68, "asymmetry": 0.25}}}, "structure": {"cell": {"a": 7.88, "b": 7.045, "c": 8.775, "beta": 108.17}, "sites": [["Na", "4e", 0.1357, 0.2009, 0.0178], ["U", "4e", 0.4235, 0.6605, 0.1498], ["O", "4e", 0.0056, 0.0167, 0.1874], ["H", "4e", 0.0637, 0.5618, 0.2459], ["H", "4e", 0.1202, 0.5173, 0.7624], ["F", "4e", 0.1336, 0.6537, 0.0781], ["F", "4e", 0.3365, 0.1416, 0.7395], ["F", "4e", 0.339, 0.0766, 0.4496], ["F", "4e", 0.3504, 0.5142, 0.6592], ["F", "4e", 0.3796, 0.7105, 0.3949]], "relaxed_in": "r²SCAN+U (U = 1 eV on uranium)", "starting_structure": "a calculated one from the Open Quantum Materials Database"}, "ground_state": {"method": "r²SCAN+U", "program": "dft", "energy_above_hull_meV_per_atom": 2, "magnetic_order": "antiferromagnetic", "kind_of_order_is_decided_in_this_method": false}, "notes_on_the_results": {"notes": ["In 10²¹ V/m², Vzz comes out as +13.8 (asymmetry 0.87) at U. That isn't given as a value, since the f shell may be partly filled, and this calculation can't be relied on for which of its orbitals are filled.", "Where the asymmetry is near 1, Vzz's sign and axis say little.", "The remaining notes are on the crystal's structure and ground state.", "The magnetic order is undecided, since the lowest states are too close to rank with confidence.", "The gap depends on the order: in r²SCAN+U and on the same k-points, another state, with a net moment of 2.0 μB per formula unit, has a gap that is 0.13 eV narrower.", "The electrons with a U may settle in several states, and this is the lowest that a search found in this cell.", "The ground state's band edges weren't searched for again with spin–orbit coupling, so its gap with that may be too wide."]}, "run_times": {"this_property": ["r²SCAN+U single point with electric field gradients (40 atoms, 90 k-points, spin-polarised): 4.4 min on 16 vCPUs (Intel Xeon)."]}}